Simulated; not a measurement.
{"formula": "Zr6RhBi", "space_group": "Pm-3", "property": "plasma frequency and Fermi velocity", "method": {"name": "r²SCAN", "program": "The DFT code and BoltzTraP2 26.3.1", "known_error": "In our tests on 28 metals, its plasma frequencies missed the measured ones by 13% in the median and were mostly too high, most of all in the magnets Fe and FeSn, at 1.7 and 2.6 times the measured."}, "notes": ["BoltzTraP2 interpolated the bands from 498 irreducible k-points. The sums over the Fermi surface are at 300 K, without spin–orbit coupling. The plasma frequency is Drude's, unscreened. All electrons are taken to have one mean free path λ, which isn't calculated. Correlations that make electrons heavier are left out."], "structure": {"cell": {"a": 5.555}, "sites": [["Zr", "6f", 0.2384, 0, 0.5], ["Rh", "1a", 0, 0, 0], ["Bi", "1b", 0.5, 0.5, 0.5]], "relaxed_in": "r²SCAN", "starting_structure": "a calculated one from the Alexandria database"}, "values": {"plasma_frequency_eV": 3.05, "rms_fermi_velocity_1e5_m_per_s": 2.6, "resistivity_times_mean_free_path_1e-16_ohm_m2": 15.0}, "ground_state": {"method": "r²SCAN", "program": "dft", "energy_above_hull_meV_per_atom": 102, "magnetic_order": "none"}, "notes_on_the_results": {"notes": ["On their own k-mesh, these sums have 1.13 states per eV and atom at the Fermi level."]}, "run_times": {"this_property": ["r²SCAN single point with band energies, 2 runs (8 atoms, 250 k-points): 8 s (bands at 35 k-points) and 11 s (bands at 88 k-points) on 4 vCPUs (AMD EPYC).", "r²SCAN single point with band energies, 5 runs (8 atoms, 250 k-points): from 11 s (bands at 320 k-points) to 21 s (bands at 195 k-points) on 16 vCPUs, summing to 72 s.", "BoltzTraP2, band interpolation and Boltzmann transport, 4 runs (8 atoms, 9 bands): from 3 s (88 irreducible k-points) to 9 s (498 irreducible k-points) on 4 vCPUs (AMD EPYC), summing to 21 s.", "Together these used 22 vCPU-minutes."]}}